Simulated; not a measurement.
{"material": "amorphous HfAl₂O₅", "defect": "In in place of Hf", "method": "These results are calculated by density functional theory, in the hybrid HSE06 unless a key names another functional. The film is modelled by 6 periodic cells, with no surface, which were chosen from 8 for a low energy and a wide gap. First the learned potential PET-MAD-S 1.6 quenched them from the melt at about 70 K/ps, with springs to keep hot anions from pairing. r²SCAN then aged each by keeping whichever of over 100 local disturbances lowered it, and r²SCAN+rVV10 relaxed it to zero stress. Plain r²SCAN then relaxed its atoms once more. Each site is a random Hf atom of a cell. The film only relaxes about the defect, and isn't melted or annealed with it, so an impurity that was there during growth may be bonded otherwise. Our plane-wave PAW DFT code relaxed each charge at fixed volume and spin, first in r²SCAN (500 eV) from distorted starts and from the neighbouring charges' structures, and then in HSE06 (450 eV) from the best of those, at the k-point (¼, ¼, ¼), with Γ too for the band edges. Spin–orbit coupling and zero-point motion are left out. Charged cells have Kumagai and Oba's correction, and vertical levels that of Gake et al., both in our own code, with the film's dielectric constants from perturbation theory in r²SCAN, at Γ in one to three of its cells.", "known_error": "In our tests, mostly on vacancies, H and main-group guests in oxides and nitrides, a site's thermodynamic level in HSE06 moved by 0.05 eV in VASP at the same structures (root mean square), by 0.2 in a cell four times as large, and by 0.2 with 60% more starts, which moved a mean of six sites by 0.1. Most hardly moved, and a few by 1 eV or more. Those starts moved HSE06's vertical levels by 0.4 eV, and formation energies in both HSE06 and r²SCAN by 0.2, apart from two sites in Si₃N₄. Where we compared them, HSE06's gaps of such cells lay from about 1.5 eV under measured ones (SiO₂ and AlN) to about 1 over (Nb₂O₅), so whether a level near an edge is in a real film's gap isn't settled.", "check_against_measurements": "In HSE06, eleven vertical levels in amorphous oxides were 0.9 eV from measured absorption, photoemission and detrapping energies (root mean square), which misses our bar of 0.6, though an absorption also has the attraction that these leave out. The error in a change was 1.2 eV, against 2.1 for predicting none. HSE06's thermodynamic levels in two silicate glasses failed against redox potentials in melts: under 80% of pairs were in order, and changes were worse than predicting none. A melt compensates each charge and these cells don't, and the errors follow the defect's charge, by about 1 eV for each unit.", "definitions": "A level is the Fermi level at which two relaxed charges are equal in energy, whatever barrier lies between them. A vertical level keeps the atoms of its first charge, and has no attraction between electron and hole. Each method's edges are its own highest filled and lowest empty levels of the same cell with nothing added. They can be tail states, and they and the film's own traps can lie on the miscoordinated atoms that a fast quench leaves. U is the level at which a charge gains an electron less that at which it loses one. It is given only at sites where every carrier is on or beside the defect, and the spin on the In changes in both steps with no bond between anions made or broken, so its mean needn't be the difference of the mean levels. A carrier counts as spread if under about half of it lies in a sphere of 15 atoms' volume. So small a cell can't hold a shallow, hydrogen-like state. A state with no unpaired electron is spin-restricted. Each method has its own state of each charge, which is the lowest that it found, except that one with a spread carrier has to be 0.7 eV lower to count, and one with a carrier trapped elsewhere 0.5 eV. Charges that weren't tried can be lower, as the film itself can trap further carriers. A bond is any contact within 0.45 Å of the covalent radii's sum that no third atom bridges at over 80°. Formation energies have the Fermi level at the method's own valence edge, and exchange atoms with tetragonal In and hcp Hf. They leave out what the glass itself gained, where undoing the defect shows a gain. If the In held all the change, its formal valence would be the charge plus 4. An atom's spin or share is that in its Voronoi cell.", "charges_tried": ["0", "−1", "−2", "−3"], "site": "3 of 6", "place_angstrom": [7.05, 3.12, 7.06], "bonds_of_the_Hf_that_was_there_in_r2scan": "O at 2.03, O at 2.04, O at 2.08, O at 2.15, O at 2.23, O at 2.28, O at 2.30 Å", "the_host_cells_atoms_by_number_of_bonds_in_r2scan": {"Al": {"4": 9, "5": 15, "6": 4}, "Hf": {"6": 4, "7": 8, "8": 2}, "O": {"2": 1, "3": 47, "4": 22}}, "structure_before_relaxing_made_from_the_r2scan_host": {"lattice_angstrom": [[10.481, 0.263, -0.038], [0.264, 10.59, -0.136], [-0.039, -0.135, 10.837]], "positions_angstrom": {"Al1": [2.54, 3.18, 4.39], "Al2": [7.61, 3.88, 3.61], "Al3": [4.09, 4.8, 6.17], "Al4": [2.14, 8.14, 10.09], "Al5": [4.67, 5.15, 3.28], "Al6": [9.76, 1.92, 10.57], "Al7": [1.59, 0.49, 8.94], "Al8": [3.72, 10.26, 3.5], "Al9": [9.7, 6.68, 6.04], "Al10": [6.31, 9.16, 2.06], "Al11": [3.95, 3.42, 10.56], "Al12": [9.69, 4.06, 1.84], "Al13": [10.24, 7.91, 8.89], "Al14": [7.59, 6.3, 1.47], "Al15": [4.96, 1.39, 8.42], "Al16": [0.6, 8.87, 3.81], "Al17": [2.54, 2.82, 7.79], "Al18": [7.03, 5.8, 5.54], "Al19": [2.71, 5.88, 8.88], "Al20": [3.35, 7.82, 2.44], "Al21": [9.65, 8.5, 0.91], "Al22": [8.26, 8.24, 3.76], "Al23": [1.1, 8.61, 6.72], "Al24": [0.82, 0.79, 4.53], "Al25": [1.73, 5.48, 1.15], "Al26": [1.81, 6.0, 4.28], "Al27": [3.59, 10.35, 6.35], "Al28": [10.05, 3.88, 5.13], "Hf29": [7.59, 8.49, 7.12], "Hf30": [4.67, 6.72, 10.85], "Hf31": [1.92, 1.95, 1.38], "Hf32": [9.55, 1.03, 7.12], "Hf33": [7.17, 3.52, 10.49], "Hf34": [4.58, 7.74, 7.24], "Hf35": [7.5, 0.05, 9.79], "Hf36": [8.48, 0.85, 2.29], "Hf37": [7.74, 6.49, 9.3], "Hf38": [5.11, 1.92, 2.23], "Hf39": [4.42, 10.18, 0.06], "Hf40": [10.28, 4.29, 8.42], "Hf41": [6.4, 0.3, 5.38], "O42": [5.92, 7.19, 5.9], "O43": [7.96, 4.56, 1.71], "O44": [9.86, 8.2, 7.03], "O45": [2.31, 8.97, 3.36], "O46": [3.54, 5.99, 7.27], "O47": [9.78, 6.16, 9.02], "O48": [5.51, 3.45, 0.78], "O49": [1.46, 7.47, 8.39], "O50": [1.8, 4.37, 8.51], "O51": [10.19, 2.38, 1.48], "O52": [0.83, 7.2, 5.14], "O53": [5.82, 8.59, 0.39], "O54": [3.98, 3.45, 3.28], "O55": [5.61, 10.54, 9.31], "O56": [8.08, 6.46, 7.06], "O57": [5.83, 0.27, 1.38], "O58": [9.23, 0.88, 9.25], "O59": [10.29, 5.06, 6.48], "O60": [0.83, 10.07, 7.77], "O61": [8.57, 6.69, 4.64], "O62": [2.51, 3.87, 0.84], "O63": [0.13, 5.12, 1.5], "O64": [9.0, 2.91, 7.6], "O65": [8.76, 10.03, 0.68], "O66": [7.3, 4.57, 8.74], "O67": [1.02, 1.2, 10.51], "O68": [7.99, 1.82, 0.42], "O69": [9.35, 3.62, 10.21], "O70": [10.23, 0.31, 3.19], "O71": [5.78, 4.56, 6.37], "O72": [2.15, 6.3, 10.61], "O73": [7.14, 7.6, 2.54], "O74": [0.38, 8.28, 10.57], "O75": [5.58, 1.7, 6.75], "O76": [7.02, 2.29, 3.01], "O77": [7.91, 10.47, 7.52], "O78": [7.94, 1.5, 5.73], "O79": [4.77, 8.89, 3.0], "O80": [2.9, 8.75, 6.54], "O81": [3.98, 2.82, 8.86], "O82": [4.47, 6.33, 1.99], "O83": [0.94, 2.09, 8.15], "O84": [2.09, 6.49, 2.61], "O85": [7.81, 9.14, 5.25], "O86": [3.59, 5.64, 4.64], "O87": [0.47, 9.8, 5.34], "O88": [3.74, 1.65, 11.16], "O89": [6.23, 7.64, 8.49], "O90": [0.09, 1.95, 5.62], "O91": [8.02, 4.15, 5.43], "O92": [2.73, 9.84, 9.73], "O93": [4.16, 5.06, 9.86], "O94": [9.83, 8.37, 2.75], "O95": [8.5, 8.55, 9.11], "O96": [3.12, 0.86, 7.83], "O97": [5.28, 9.72, 6.41], "O98": [4.96, 0.77, 4.01], "O99": [6.61, 2.11, 9.07], "O100": [3.21, 0.46, 2.07], "O101": [6.57, 5.88, 0.04], "O102": [3.09, 3.32, 6.12], "O103": [1.64, 2.03, 3.42], "O104": [3.3, 8.44, 0.77], "O105": [1.22, 4.37, 4.44], "O106": [2.6, 0.41, 5.05], "O107": [7.59, 10.04, 3.11], "O108": [8.67, 7.14, 0.4], "O109": [3.78, 7.56, 9.22], "O110": [6.33, 5.11, 3.8], "O111": [9.38, 3.67, 3.52], "In112": [7.05, 3.12, 7.06]}}, "gap_in_hse06_ev": 5.73, "gap_in_r2scan_ev": 4.53, "levels": [{"charges": "0/−1", "above_valence_edge_in_hse06_ev": 0.77, "below_conduction_edge_in_hse06_ev": 4.96, "above_valence_edge_in_r2scan_ev": 0.03, "notes_on_hse06": ["Here the spin changes on the atoms beside the In, and hardly on the In itself."]}, {"charges": "−1/−2", "above_valence_edge_in_hse06_ev": 5.65, "below_conduction_edge_in_hse06_ev": 0.09, "above_valence_edge_in_r2scan_ev": 5.0}, {"charges": "−2/−3", "above_valence_edge_in_hse06_ev": 3.25, "below_conduction_edge_in_hse06_ev": 2.48, "above_valence_edge_in_r2scan_ev": 2.26}, {"charges": "−1/−3", "above_valence_edge_in_hse06_ev": 4.45, "below_conduction_edge_in_hse06_ev": 1.28, "above_valence_edge_in_r2scan_ev": 3.63}], "vertical_levels": [{"from_charge": "0", "to_charge": "−1", "above_valence_edge_in_hse06_ev": 3.07, "below_conduction_edge_in_hse06_ev": 2.66}, {"from_charge": "−2", "to_charge": "−1", "above_valence_edge_in_hse06_ev": 1.79, "below_conduction_edge_in_hse06_ev": 3.94}, {"from_charge": "−2", "to_charge": "−3", "above_valence_edge_in_hse06_ev": 4.73, "below_conduction_edge_in_hse06_ev": 1.0}, {"from_charge": "−3", "to_charge": "−2", "above_valence_edge_in_hse06_ev": 1.9, "below_conduction_edge_in_hse06_ev": 3.83}], "u_by_charge_in_hse06_ev": {"−2": -2.4}, "states_in_hse06": [{"charge": "0", "unpaired_electrons": 1, "carriers": "on or beside the defect", "lowest_of_the_charges_tried_at_fermi_levels": "below 0.77 eV", "formation_energy_in_r2scan_ev": 7.93, "bonds_of_the_added_In": "O at 2.06, O at 2.08, O at 2.11, O at 2.12, O at 2.21, O at 2.31 Å", "atoms_with_most_spin": [{"atom": "O91", "spin": 0.69, "from_the_added_atom_angstrom": 2.2, "bonds": "Al at 1.85, Al at 1.92, In at 2.21 Å"}, {"atom": "O71", "spin": 0.24, "from_the_added_atom_angstrom": 2.1, "bonds": "Al at 1.73, Al at 1.90, In at 2.11 Å"}], "other_minima": [{"uncorrected_energy_over_this_in_hse06_ev": -0.15, "unpaired_electrons": 1, "carriers": "some trapped elsewhere in the film"}, {"uncorrected_energy_over_this_in_hse06_ev": 0.06, "unpaired_electrons": 1, "carriers": "some trapped elsewhere in the film"}], "unpaired_electrons_tried_in_either_method": [1], "starts": {"HSE06": 4, "r²SCAN": 12}, "largest_force_ev_per_angstrom": 0.034, "relaxed_positions_of_atoms_that_moved_over_0.15_angstrom": {"Al1": [2.66, 3.07, 4.4], "Al12": [9.74, 4.09, 2.02], "Al28": [10.39, 3.81, 5.11], "O66": [7.29, 4.6, 8.89], "O78": [8.21, 1.2, 5.44], "O90": [0.27, 1.91, 5.66], "O91": [7.64, 4.11, 5.41], "O99": [6.57, 2.07, 9.27], "O105": [1.36, 4.31, 4.4], "O111": [9.32, 3.79, 3.73], "In112": [6.95, 3.24, 7.31]}}, {"charge": "−1", "unpaired_electrons": 0, "lowest_of_the_charges_tried_at_fermi_levels": "above 0.77 eV and below 4.45 eV", "formation_energy_in_r2scan_ev": 7.96, "correction_included_in_hse06_ev": 0.22, "bonds_of_the_added_In": "O at 2.06, O at 2.08, O at 2.10, O at 2.15, O at 2.21, O at 2.47 Å", "other_minima": [{"uncorrected_energy_over_this_in_hse06_ev": 0.94, "unpaired_electrons": 0}], "unpaired_electrons_tried_in_either_method": [0], "starts": {"HSE06": 2, "r²SCAN": 12}, "largest_force_ev_per_angstrom": 0.036, "relaxed_positions_of_atoms_that_moved_over_0.15_angstrom": {"Al1": [2.43, 3.18, 4.29], "Al3": [3.92, 4.86, 6.1], "Al9": [9.68, 6.56, 5.95], "Al12": [10.08, 4.17, 2.43], "Al14": [7.74, 6.3, 1.55], "Al16": [0.63, 8.7, 3.85], "Al26": [1.72, 5.94, 4.03], "Al28": [9.46, 3.4, 5.55], "Hf32": [9.43, 0.93, 7.15], "Hf33": [7.23, 3.54, 10.67], "Hf36": [8.46, 0.88, 2.47], "O43": [8.12, 4.6, 1.94], "O51": [10.4, 2.69, 1.5], "O52": [0.75, 7.06, 4.95], "O59": [10.26, 4.9, 6.32], "O64": [8.95, 2.93, 7.36], "O66": [7.22, 4.59, 8.92], "O67": [0.97, 1.06, 10.61], "O68": [8.14, 1.88, 0.59], "O69": [9.34, 3.61, 10.05], "O71": [5.59, 4.72, 6.37], "O78": [8.15, 1.27, 5.47], "O83": [0.95, 2.13, 8.3], "O84": [2.05, 6.58, 2.44], "O86": [3.45, 5.6, 4.53], "O90": [0.16, 1.78, 5.75], "O91": [7.77, 4.13, 5.41], "O99": [6.57, 2.07, 9.36], "O101": [6.65, 5.87, 0.18], "O102": [2.92, 3.37, 6.04], "O103": [1.68, 1.87, 3.44], "O105": [1.16, 4.32, 3.79], "O111": [9.27, 3.34, 3.75], "In112": [6.84, 3.35, 7.26]}}, {"charge": "−2", "unpaired_electrons": 1, "carriers": "on or beside the defect", "formation_energy_in_r2scan_ev": 12.96, "correction_included_in_hse06_ev": 0.53, "bonds_of_the_added_In": "O at 2.10, O at 2.17, O at 2.17, O at 2.28 Å", "atoms_with_most_spin": [{"atom": "In112", "spin": 0.5}], "other_minima": [{"uncorrected_energy_over_this_in_hse06_ev": 0.06, "unpaired_electrons": 1}], "unpaired_electrons_tried_in_either_method": [1], "starts": {"HSE06": 2, "r²SCAN": 18}, "largest_force_ev_per_angstrom": 0.033, "relaxed_positions_of_atoms_that_moved_over_0.15_angstrom": {"Al1": [2.39, 3.33, 4.3], "Al2": [7.08, 3.65, 4.02], "Al3": [4.23, 4.8, 5.86], "Al5": [4.68, 4.94, 3.26], "Al6": [9.8, 2.06, 10.71], "Al7": [1.49, 0.55, 9.05], "Al9": [9.74, 6.74, 5.86], "Al12": [9.85, 4.12, 2.42], "Al14": [7.53, 6.18, 1.88], "Al18": [7.17, 6.03, 5.18], "Al19": [2.89, 5.76, 8.85], "Al22": [8.37, 8.39, 3.68], "Al23": [1.26, 8.76, 6.9], "Al24": [0.86, 0.75, 4.67], "Al25": [1.69, 5.45, 1.0], "Al26": [1.6, 5.92, 3.96], "Al27": [3.73, 10.59, 6.45], "Al28": [9.4, 3.59, 5.58], "Hf29": [7.74, 8.58, 7.2], "Hf31": [1.96, 2.08, 1.5], "Hf32": [9.42, 1.11, 7.25], "Hf33": [7.28, 3.67, 10.77], "Hf34": [4.71, 7.57, 7.23], "Hf35": [7.49, 0.22, 9.93], "Hf36": [8.54, 0.99, 2.43], "Hf37": [7.77, 6.69, 9.7], "Hf41": [6.49, 0.15, 5.33], "O42": [5.5, 6.26, 5.76], "O43": [8.24, 4.55, 1.59], "O46": [3.64, 5.79, 7.23], "O51": [10.23, 2.49, 1.65], "O52": [0.76, 7.13, 4.92], "O54": [3.62, 3.32, 2.86], "O56": [8.05, 6.68, 6.64], "O58": [9.2, 1.05, 9.35], "O59": [10.19, 5.05, 6.36], "O60": [0.7, 10.14, 7.9], "O61": [8.67, 6.69, 4.32], "O62": [2.48, 3.88, 0.6], "O64": [8.9, 3.1, 7.39], "O65": [8.84, 10.16, 0.76], "O66": [7.34, 4.81, 9.05], "O68": [8.04, 1.92, 0.53], "O70": [10.19, 0.34, 3.38], "O71": [5.28, 3.83, 4.66], "O73": [7.12, 7.75, 2.62], "O75": [5.06, 0.88, 6.75], "O80": [3.16, 8.9, 6.71], "O83": [0.79, 2.19, 8.25], "O84": [1.97, 6.59, 2.39], "O85": [8.18, 9.16, 5.27], "O86": [3.28, 5.41, 4.41], "O87": [0.69, 9.72, 5.43], "O89": [6.36, 7.51, 8.44], "O90": [0.0, 1.86, 5.74], "O91": [7.63, 4.34, 5.59], "O96": [2.85, 0.94, 7.91], "O97": [5.89, 9.02, 6.31], "O101": [6.56, 5.94, 0.35], "O102": [2.93, 3.36, 6.04], "O103": [1.62, 1.93, 3.53], "O105": [0.95, 4.32, 3.89], "O108": [8.64, 7.21, 0.68], "O110": [6.57, 5.32, 3.32], "O111": [8.96, 3.48, 3.83], "In112": [6.78, 3.58, 7.44]}}, {"charge": "−3", "unpaired_electrons": 0, "carriers": "on or beside the defect", "lowest_of_the_charges_tried_at_fermi_levels": "above 4.45 eV", "formation_energy_in_r2scan_ev": 15.22, "correction_included_in_hse06_ev": 1.16, "bonds_of_the_added_In": "O at 2.17, O at 2.27, O at 2.35, Al at 2.87 Å", "unpaired_electrons_tried_in_either_method": [0, 2], "starts": {"HSE06": 2, "r²SCAN": 23}, "largest_force_ev_per_angstrom": 0.041, "relaxed_positions_of_atoms_that_moved_over_0.15_angstrom": {"Al1": [2.37, 3.37, 4.31], "Al2": [7.09, 3.69, 3.94], "Al3": [4.29, 4.72, 5.89], "Al5": [4.67, 4.93, 3.22], "Al6": [9.82, 2.07, 10.74], "Al7": [1.43, 0.54, 9.05], "Al9": [9.73, 6.73, 5.85], "Al12": [9.88, 4.14, 2.44], "Al14": [7.55, 6.21, 1.89], "Al15": [5.1, 1.45, 8.5], "Al18": [7.16, 6.06, 5.13], "Al19": [2.89, 5.73, 8.83], "Al22": [8.38, 8.43, 3.69], "Al23": [1.24, 8.77, 6.92], "Al24": [0.87, 0.76, 4.72], "Al25": [1.67, 5.46, 0.98], "Al26": [1.59, 5.93, 3.94], "Al27": [3.71, 10.6, 6.47], "Al28": [9.34, 3.56, 5.59], "Hf29": [7.75, 8.59, 7.22], "Hf31": [1.97, 2.09, 1.54], "Hf32": [9.35, 1.17, 7.3], "Hf33": [7.28, 3.67, 10.79], "Hf34": [4.7, 7.55, 7.21], "Hf35": [7.45, 0.26, 10.03], "Hf36": [8.57, 1.05, 2.51], "Hf37": [7.78, 6.69, 9.72], "Hf41": [6.49, 0.16, 5.37], "O42": [5.48, 6.27, 5.71], "O43": [8.24, 4.56, 1.64], "O46": [3.61, 5.8, 7.19], "O49": [1.5, 7.61, 8.37], "O51": [10.29, 2.53, 1.67], "O52": [0.76, 7.12, 4.92], "O54": [3.54, 3.3, 2.83], "O56": [8.02, 6.69, 6.61], "O58": [9.16, 1.06, 9.4], "O59": [10.16, 5.04, 6.35], "O60": [0.61, 10.12, 7.94], "O61": [8.67, 6.72, 4.3], "O62": [2.46, 3.88, 0.59], "O64": [8.8, 3.13, 7.39], "O65": [8.84, 10.18, 0.81], "O66": [7.41, 4.83, 9.09], "O67": [1.02, 1.19, 10.69], "O68": [8.09, 1.94, 0.62], "O70": [10.23, 0.33, 3.41], "O71": [5.28, 3.8, 4.54], "O72": [2.21, 6.27, 10.47], "O73": [7.14, 7.79, 2.61], "O75": [5.03, 0.87, 6.8], "O76": [6.88, 2.23, 2.99], "O77": [7.89, 10.61, 7.64], "O80": [3.16, 8.9, 6.73], "O83": [0.69, 2.2, 8.31], "O84": [1.97, 6.58, 2.37], "O85": [8.18, 9.17, 5.29], "O86": [3.26, 5.33, 4.4], "O87": [0.72, 9.7, 5.45], "O89": [6.36, 7.49, 8.45], "O90": [-0.01, 1.85, 5.79], "O91": [7.66, 4.38, 5.49], "O94": [9.92, 8.51, 2.74], "O95": [8.55, 8.64, 9.22], "O96": [2.65, 0.95, 7.8], "O97": [5.9, 9.0, 6.31], "O99": [6.55, 2.12, 9.39], "O101": [6.56, 5.96, 0.37], "O102": [2.92, 3.34, 6.05], "O103": [1.61, 1.95, 3.59], "O105": [0.9, 4.34, 3.86], "O108": [8.66, 7.23, 0.7], "O109": [3.86, 7.45, 9.14], "O110": [6.56, 5.38, 3.3], "O111": [8.98, 3.36, 3.8], "In112": [6.55, 3.8, 7.38]}}]}